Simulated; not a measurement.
{"formula": "SnSbO4", "space_group": "I4_1md", "property": "optical response and colour of a metal", "method": {"name": "r²SCAN", "program": "dft", "known_error": "In our tests on 21 metals, its reflectance near 633 nm missed the measured one by 4 percentage points in the median, but by 19 to 28 in copper, TiN and AuAl₂, and in an earlier test by 38 in VN."}, "notes": ["The spectrum is that of independent particles, without local fields or spin–orbit coupling. The free electrons' damping isn't calculated, but taken as 0.1 eV. The transitions between bands are smeared by 0.1 eV, and their lifetimes, which would smooth peaks and dips, are left out.", "A reflectance is a flat surface's at normal incidence, and the colour is that of its mirror reflection in daylight. They and ε are means over polarisations. The film is free-standing and has that mean ε, and the sunlight is AM1.5G. The sphere is far smaller than the wavelength, and a value for a range is a mean over photon energy. The dip is the lowest clear local minimum from 390 to 750 nm, and its place is only rough.", "The lowest plasmon is taken as the first energy at which ε₁ rises through zero with an ε₂ under 2, or under 5 if that zero is sharp. The strongest peak of energy loss can lie far higher."], "caution": "The crystal's structure or ground state is in some doubt; see the notes after the results.", "structure": {"cell": {"a": 6.863, "c": 6.545}, "sites": [["Sn", "4a", 0, 0, 0], ["Sb", "4a", 0, 0, 0.4996], ["O", "8b", 0, 0.1925, 0.2472], ["O", "8b", 0, 0.1949, 0.753]], "relaxed_in": "r²SCAN", "starting_structure": "a calculated one from the Alexandria database"}, "values": {"unscreened_plasma_energy_of_free_electrons_eV": 1.85, "least_unscreened_plasma_energy_over_polarisations_eV": 1.09, "polarisation_of_plasmon_and_onset": "across c", "lowest_plasmon_eV": 1.65, "interband_onset_eV": null, "width_of_clear_window_above_plasmon_eV": 0.25, "reflectance_percent": {"450 nm": 6, "550 nm": 17, "633 nm": 18, "650 nm": 17}, "permittivity_at_633_nm": {"ε1": 4.4, "ε2": 5.5}, "dip_in_reflectance": {"wavelength_nm": 440, "reflectance_percent": 6}, "interband_ε2": {"0.5 eV": 13, "0.75 eV": 9.4, "1 eV": 7.9, "1.25 eV": 2.5, "1.5 eV": 0.95, "2 eV": 5.8, "3 eV": 0.4, "5 eV": 2.4}, "colour_CIELAB": {"L*": 48, "a*": -5, "b*": 26, "C*": 26}, "sunlight_absorbed_by_an_opaque_piece_percent": 71, "daylight_through_a_10_nm_film_percent": 73, "width_of_hyperbolic_range_eV": 0.21, "absorption_of_a_small_sphere_in_water_um2_per_um3": {"400 to 700 nm": 11, "700 to 1350 nm": 20}, "mean_interband_ε2_from_800_to_2500_nm": 6.3}, "ground_state": {"method": "r²SCAN", "program": "dft", "energy_above_hull_meV_per_atom": 154, "magnetic_order": "none"}, "notes_on_the_results": {"notes": ["The free electrons' plasma energy is 1.85 eV (2.1 across c and 1.1 along c). The plasmon is given for light polarised across c, where the crystal conducts best. With the transitions between bands, the lowest plasmon lies at 1.65 eV, where that polarisation's ε₁ rises through zero and ε₂, with the free electrons' part, is 0.84. By axis, the lowest plasmons are: 1.65 eV across c and none under 8 eV (a zero at 0.29 eV is too damped) along c.", "Up to 8 eV, the mean ε₂ of the transitions between bands has a local peak of 5.5 at 2.0 eV. For light polarised across c, the ε₂ of the transitions between bands is already over 1 at 0.3 eV, the lowest energy that is looked at, so no onset is given. But it falls under 1 higher up. Counting only energies below 5 eV, it stays there longest from 2.14 eV, and that stretch ends at 4.07 eV. It stays under 1 from the plasmon up to 1.90 eV, which is a clear window of 0.25 eV.", "At 633 nm, by axis, ε is 1.6 + 1.2i across c and 9.9 + 14i along c. Depending on the polarisation, it reflects 6% across c and 42% along c, a contrast of 37 points by the unrounded values.", "Between 0.5 and 5 eV, a small sphere of it in water absorbs with its most prominent peak at 1.33 eV, where its cross-section for each volume is 46 μm² per μm³ and ε is −3.0 + 2.0i for the polarisation that absorbs most. The sphere's plasmon needs ε₁ near −3.5 and a small ε₂.", "From 1.28 eV to 1.49 eV the crystal is hyperbolic: ε₁ is negative for one polarisation and positive for another, and in both larger in size than ε₂. The loss matters least at 1.32 eV, where ε is −3.1 + 2.1i across c and 2.8 + 1.7i along c. Its lower end is set by the positive ε₁, and just beyond it ε is 2.0 + 2.3i along c. Its upper end is set by the negative ε₁, and just beyond it ε is −1.2 + 1.2i across c.", "The remaining notes are on the crystal's structure and ground state.", "By the formula's charges, its Sb has a partly filled s shell, so in the real crystal those ions may split into two valences and open a gap. In our tests BaBiO₃, SrBiO₃ and BiO₂ were metals with one Bi site, but had gaps in lower forms with two."]}, "run_times": {"this_property": ["r²SCAN single point with independent-particle optics (12 atoms, 8×8×8 k-mesh, 103 bands, k·p interpolation between the k-points): 2.2 min on 4 vCPUs (Intel Xeon)."]}}